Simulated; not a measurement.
{"film": "amorphous In–Ga oxide (In:Ga = 2:1)", "defect": "an oxygen vacancy", "method": "Plane-wave PAW DFT in VASP 6.6.1, with the potentials In_d, Ga_d_GW, Zn, O and H, at 450 eV, in a periodic amorphous cell of about 72 metal atoms, made self-consistent at the one k-point (¼, ¼, ¼). Each run begins with a rough one in PBEsol, which in a charged cell gives a BRMIX warning, as it starts from neutral atoms. Every run is a single point at a structure that r²SCAN relaxed in our DFT code, in a cell that a learned potential had quenched. A defect's structure is a minimum from a search about one site. It needn't be the lowest there, nor its charge the stable one. The cell has one defect for about 100 O, and a uniform background cancels any charge. Its O are matched to the perfect film's by the least movement, which also names any vacant site, and a distance from the defect is from the nearest of that site and its H. r²SCAN and LAK are meta-GGAs, and HSE06 is a screened hybrid. A shift is a core electron's binding energy, as XPS sees it, less its element's mean in the perfect cell. An initial-state shift has no hole, and is that of the depth of r²SCAN's 1s level, for the metals too. A shift with the hole comes from the cost in total energy of taking an electron from one atom's O 1s, In 3d, Ga 2p or Zn 2p shell and out of the cell, while the valence electrons relax, without spin, and the atoms and the other core electrons are held. That cost less the 1s level's depth is set against its mean over eight O, or two atoms of that metal, drawn at random from the perfect cell, and the difference is added to the initial-state shift. A defect's cell is aligned with the perfect one on the levels of the half of the atoms that lie furthest from the defect. The atoms described are any hydroxyl's O, the nearest metal to any H on metal and, where electrons are trapped, the nearby metal or pair of metals whose spheres gain most s electrons in r²SCAN. Beside an H, those must also match the metals that hold the electrons in our DFT code. If that leaves no O or no metal, the most changed one is added, which is that within 4 Å whose 1s level the defect moves most, up or down. In, Ga and Zn count as bonded to O within 2.65, 2.35 and 2.5 Å, and to H within 2.45, 2.2 and 2.25, and H to O within 1.3.", "film's_making": "The film is modelled by 8 cubic, periodic and stoichiometric cells of 180 atoms, with no surface and no hydrogen of their own. A learned potential cooled each from a melt, at 10 K/ps from 1,900 to 700 K, at no pressure. r²SCAN relaxed the cells to zero pressure, though a cube keeps a shear stress of about 1 GPa, and aged them: it put a vacancy (neutral, and +2) or a proton at each O, or a hydride beside each metal atom, relaxed, undid that and relaxed again, and kept any form that was over 0.04 eV lower with no O–O or metal–metal bond. A wider search can still find lower ones. A sputtered or ALD film isn't made so, and its structure may differ.", "known_errors": "An initial-state shift can have the wrong sign beside a defect: in our first 450 or so defects, r²SCAN's hole added 0.4 to 1.0 eV at a hydroxyl, and took 0.3 to 1.0 eV from a metal with trapped electrons, 0.2 ± 0.1 from a hydride's metal and 0.1 ± 0.2 from an O beside a vacancy. Beside a charged defect that was alone, with no free carriers, the shifts would be roughly 0.2 eV higher for each positive charge and lower for each negative one, which can be 100% of them, and that isn't added. The few drawn atoms leave the zero of the shifts with a hole unsure by about 0.04 eV, or 8% of a shift of 0.5 eV. In five defects' cells, a cutoff of 600 eV or four k-points moved r²SCAN's shifts by at most 0.01 eV, or 2% of their mean size. Between gases, such shifts were within about 5% of those of PySCF with all electrons, though each metal had only two or three gases. No larger cell was tried, and no second code has repeated a film.", "lab_check": "Against hydroxyls' measured O 1s shifts in eight crystalline hydroxides and oxyhydroxides, r²SCAN's were 14% (0.16 eV) off on average, mostly too small, which passes our bar of 25%. LAK's and HSE06's were 12% off. In amorphous InGaZnO₄, ZnGa₂O₄ and ZnAl₂O₄, seven separations of O 1s from a metal's line, less the same in that metal's own oxide, were 92% (0.23 eV) off in r²SCAN, which misses that bar, though the sources themselves scatter by 0.1 to 0.3 eV. The shifts of metal–metal bonds in GaSe and InSe had the right sign and were 33% too small, but are too few for a test. No shift at a vacancy or a hydride was checked.", "series": "XPS shifts: oxygen vacancies in amorphous In–Ga oxide (In:Ga = 2:1)", "cell": {"name": "cell 8, site 146", "atoms_with_no_defect": "In48 Ga24 O108", "side_Å": 13.11, "film's_density_g/cm³": 6.44}, "charge": "+2", "metals_about_the_vacant_site_in_the_perfect_film": "In2Ga", "atoms_within_4_Å_of_the_defect_or_described_below,_by_their_numbers_in_this_cell,_xyz_in_Å": "the vacant site: 0.00 0.00 0.00; O 104: 0.69 1.48 0.50; O 111: -1.88 0.28 0.41; In 30: -1.04 1.20 -1.27; In 47: -0.34 0.36 2.01; O 171: 0.99 -1.28 1.48; Ga 57: 0.24 -2.41 0.24; O 160: -1.47 -2.34 -0.43; O 120: 0.39 0.67 -2.78; In 32: 2.69 0.77 0.74; O 153: 1.50 -2.47 -1.08; O 118: -1.51 2.81 0.13; O 173: 2.88 0.66 -1.32; O 159: -1.69 -1.27 2.67; Ga 69: 0.16 3.33 0.87; In 9: -3.04 -1.40 0.96; In 11: 2.47 -1.11 -2.32; O 148: -2.89 0.25 -2.25; O 72: -1.90 1.43 2.96; In 37: -3.18 1.95 1.18; O 81: 3.73 -1.05 0.92", "about_this_form": ["The film doesn't go back once this defect is undone, so its changes include a lasting rearrangement."], "atoms": [{"line": "O 1s of atom 171", "is": "the most changed O within 4 Å", "neighbours_(and_how_many_O_each_metal_has)": "Ga at 1.84 Å (4 O), In at 2.18 Å (6 O), In at 2.20 Å (5 O)", "from_the_defect_Å": 2.19, "in_the_perfect_film": "Ga at 1.86 Å (4 O), In at 2.11 Å (5 O), In at 2.29 Å (6 O), In at 2.39 Å (7 O)", "moved_from_there_Å": 0.54, "initial-state_shift_in_r²SCAN_eV": 0.27, "of_which_the_change_from_the_perfect_film_eV": 0.39, "shift_with_the_hole_eV": {"r²SCAN": 0.22, "LAK": 0.24, "HSE06": 0.23}}, {"line": "In 3d of atom 30", "is": "the most changed metal within 4 Å", "neighbours": "O at 2.09, 2.14, 2.14, 2.19, 2.30 and 2.49 Å; nearest metal Ga at 3.25 Å", "from_the_defect_Å": 2.03, "in_the_perfect_film": "O at 2.03, 2.12, 2.18, 2.19, 2.22 and 2.28 Å; nearest metal Ga at 3.18 Å", "moved_from_there_Å": 0.12, "initial-state_shift_in_r²SCAN_eV": 0.11, "of_which_the_change_from_the_perfect_film_eV": 0.62, "shift_with_the_hole_eV": {"r²SCAN": 0.08, "LAK": 0.07, "HSE06": 0.07}}], "other_atoms_within_4_Å": {"columns": "the atom (and its neighbours), its distance from the defect in Å, its initial-state shift in r²SCAN, and the change in that from the perfect film, in eV", "rows": ["O 104 (In3Ga) 1.71 0.05 -0.04", "O 111 (In4) 1.94 -0.46 -0.08", "In 47 (6 O) 2.07 -0.04 0.05", "Ga 57 (4 O) 2.44 0.13 0.33", "O 160 (In3Ga) 2.80 0.28 -0.14", "O 120 (In2Ga, was In3Ga) 2.89 0.41 0.26", "In 32 (5 O) 2.89 -0.21 -0.29", "O 153 (In2Ga) 3.08 0.19 0.07", "O 118 (In3Ga) 3.19 -0.16 -0.02", "O 173 (In2Ga) 3.24 -0.35 -0.15", "O 159 (In4) 3.41 -0.27 0.02", "Ga 69 (5 O) 3.45 -0.20 -0.13", "In 9 (6 O) 3.48 -0.36 -0.32", "In 11 (5 O, was 6 O) 3.56 0.01 0.10", "O 148 (In4, was In3Ga) 3.67 -0.20 -0.17", "O 72 (In4) 3.80 -0.12 -0.08", "In 37 (6 O, was 7 O) 3.91 0.25 0.03", "O 81 (In2Ga) 3.98 -0.35 -0.08"]}, "initial-state_shifts_in_r²SCAN_of_the_cell's_107_O": {"mean_change_from_the_perfect_film_of_the_12_within_4_Å_eV": 0.0, "greatest_eV": {"here": 0.79, "at_the_same_sites_in_the_perfect_film": 0.8}, "number_over_+0.8_eV": {"here": 0, "at_the_same_sites_in_the_perfect_film": 1}}, "rough_addition_to_the_shifts_beside_the_defect_if_it_were_alone,_with_no_background_or_free_carriers,_as_a_point_charge_in_the_film's_calculated_static_permittivity_eV": 0.34, "mean_seconds_for_one_hole_on_16_vCPUs,_with_the_last_two_starting_from_r²SCAN's_orbitals": {"the start in PBEsol": 238, "r²SCAN": 415, "LAK": 676, "HSE06": 2513}, "run_times": ["r²SCAN ground state, with core levels and field gradients, in VASP, 2 runs (179 to 180 atoms): 670 to 1,328 s each on 16 vCPUs (Intel Xeon).", "single points with a core hole in r²SCAN, then LAK, then HSE06, in VASP, 2 runs (179 atoms): 3,437 to 4,250 s each on 16 vCPUs (AMD EPYC).", "LAK ground state, with core levels and field gradients, in VASP (179 atoms): 1,141 s on 16 vCPUs (AMD EPYC).", "HSE06 ground state, with core levels and field gradients, in VASP (179 atoms): 2,925 s on 16 vCPUs (AMD EPYC)."]}